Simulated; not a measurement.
{"formula": "Na3Tl3CdCl8", "space_group": "R-3m", "property": "Bader charges", "method": {"name": "r²SCAN+rVV10, with Bader's analysis of the density", "program": "our DFT code", "known_error": "In our tests on over 100 crystals, our DFT code's and VASP's mean charges of an element differed by 0.01 e in the median, and by about 0.3 e at most, in perchlorates, where our DFT code's match a calculation with all the electrons."}, "notes": ["Sites are numbered by element in the order of the structure's list, and are given only where an element's atoms differ by 0.05 e or more.", "A Bader charge is not an oxidation state: in a salt it's usually smaller, and in an alloy it also counts how the atoms share the space.", "Our own script averages the atoms' charges, and gives any maximum of the density on a bond between two like atoms of a non-metal or metalloid to those atoms.", "The values leave out spin–orbit coupling.", "The remaining notes are on the crystal's structure and ground state.", "Without spin–orbit coupling, the gap in r²SCAN+rVV10 of a halide of Tl or Pb is typically about 10% too narrow.", "With spin–orbit coupling a gap in r²SCAN+rVV10 is usually too narrow, so it needn't be nearer the real one than the gap without."], "structure": {"cell": {"a": 8.033, "c": 22.168}, "sites": [["Na", "9d", 0.5, 0, 0.5], ["Tl", "9e", 0.5, 0, 0], ["Cd", "3b", 0, 0, 0.5], ["Cl", "6c", 0, 0, 0.2361], ["Cl", "18h", 0.1584, 0.8416, 0.5667]], "relaxed_in": "r²SCAN+rVV10", "starting_structure": "a calculated one from the Alexandria database"}, "values": {"mean_charges_e": {"Na": 0.88, "Tl": 0.73, "Cd": 1.21, "Cl": -0.76}, "charges_of_unlike_sites_e": {"Cl1": -0.8, "Cl2": -0.74}, "mean_basin_volumes_Å3": {"Na": 9.2, "Tl": 31.2, "Cd": 16.0, "Cl": 32.5}}, "ground_state": {"method": "r²SCAN+rVV10", "program": "our DFT code", "energy_above_hull_meV_per_atom": 37, "magnetic_order": "none"}, "notes_on_the_results": {"notes": ["The basins leave out 4% of the cell, where the density is under 0.001 electrons per bohr³."]}, "run_times": {"this_property": ["Our DFT code, r²SCAN+rVV10 single point with Bader charges (15 atoms, 100 k-points): 32 s on 4 vCPUs (Intel Xeon)."]}}